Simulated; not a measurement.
{"film": "organosilicate glass (SiCOH) with two methyl groups to three Si", "guest": "Cs", "method": "Plane-wave PAW DFT in our DFT code, at Γ, in fixed periodic cells with one added atom of the guest. Many starts were proposed by a learned potential, and r²SCAN found every structure here, with a cutoff of 330 eV, coarse grids and a held total spin. Energies are single points at those structures, with a free spin and the program's search for lower electronic states, in r²SCAN, r²SCAN+rVV10 and PBEsol at 570 eV, and in HSE06 and DD-PBE0 at 510 eV. (The cutoffs are smooth, and the program's warnings quote their upper ends, 10% higher.) Another method may prefer another site, spin or path than r²SCAN's. DD-PBE0 is PBE0 with 1/ε∞ of exact exchange, here 0.48. A full shell with a wide gap was tested for a magnetic state only in r²SCAN. There is no spin–orbit coupling, and no thermal or zero-point term. A cell's highest filled and lowest empty Kohn–Sham levels are given where they lie at the guest, shifted for its images, which can put them outside the gap.", "cells": "The film is modelled by 5 periodic cells, with no surface, which were chosen from 12 for a low energy and a wide gap. Each was built from chosen groups, with no dangling bond, by Wooten, Winer and Weaire's bond switching on our own rough springs, at a chosen 1.45 g/cm³, so its chemistry is assumed, and a deposited film has more defects. The learned potential PET-MAD-S 1.6 then relaxed each, with or without a brief anneal, and kept whichever of 50 or more local disturbances lowered it, and r²SCAN+rVV10 relaxed it to zero stress. This record uses 4 of them.", "check_against_measurements": "We found no measured energy of solution or charge level to check these against. Ten ions' bonds in silica, two silicate glasses and As₂Se₃ were a mean of 3.7% from those in X-ray absorption, and mostly too long, which missed our mark of 3%. The measured ions have compensating charges nearby, which these lack, and six are in a glass of another composition.", "known_errors": "Cells scatter by a median 0.14 eV, and in 10 trials another seed's first search moved the stablest energy by a mean of 0.15 eV (each about 6% of a typical one), and at worst by 0.65 eV. In cells four times as large, 9 energies at charge +1 moved by a mean of 0.02 eV (about 1%), 16 at +2 by 0.10 eV (2%), and 10 at higher charges by 0.25 eV (5%), and at worst by 0.53 eV. About a tenth of charged sites have a potential that is centred away from the guest, and can be further off. VASP's r²SCAN, at the same structures, differed from 21 energies of solution by a mean of 0.04 eV (1.5%). A search twice as hard found a site over 0.1 eV lower for 16 of 81 charges, and ended that much higher for 3. Real films have rarer and deeper sites, and other defects, than a few small cells do, and their density may differ.", "film_alone": {"atoms_in_a_cell": {"Si": 27, "C": 18, "O": 45, "H": 54}, "density_g_per_cm3": 1.6, "r²SCAN_permittivity_at_Γ_as_a_median_of_three_cells": {"static": 3.08, "optical": 2.09}, "gap_at_Γ_eV": {"r²SCAN": 6.3, "r²SCAN+rVV10": 6.16, "PBEsol": 5.66, "HSE06": 7.13, "DD-PBE0": 9.95}}, "definitions": "An energy of solution is that of moving one atom from its own crystal (bcc Cs, relaxed in each semilocal method on a dense mesh), or from the vacuum, to the lowest site found in a cell. Any electrons go to or from the middle of that method's gap. A real contact sets another Fermi level, and each eV higher adds the charge × 1 eV, so a negative energy needn't mean that the metal dissolves. A charge is the whole cell's, and needn't be the guest's oxidation state. Its images are corrected by Kumagai and Oba's scheme. Charges from 0 to +1 were tried. A learned potential relaxed over 100 starts in a cell, in its voids and its bonds, and at each charge r²SCAN relaxed the lowest few and some others. The guest replaces no atom, so a slow reaction with the film could end lower. A charge has values only if r²SCAN leaves no loose electron, hole or spin in the film in at least half of the cells, though the film's own bonds may take up or give a pair of electrons. A level under 0 or over the gap lies in a band. Two of the film's atoms count as bonded up to 0.33 Å over their covalent radii's sum, unless both are Si, Ge, B or P and they share two or more N, O or C neighbours. A bond is listed as broken or made only if their distance also changes by over 0.5 Å, and a metal's contacts with metals, Si or Ge aren't listed.", "stablest_charge_at_mid-gap": {"r²SCAN": "+1", "r²SCAN+rVV10": "+1", "PBEsol": "+1", "HSE06": "+1", "DD-PBE0": "+1"}, "its_mean_energy_of_solution_eV": {"from_its_crystal": {"r²SCAN": -2.17, "r²SCAN+rVV10": -2.47, "PBEsol": -1.94}, "from_the_free_atom": {"r²SCAN": -2.84, "r²SCAN+rVV10": -3.24, "PBEsol": -2.72, "HSE06": -2.81, "DD-PBE0": -3.24}}, "references'_moments_μB": {"the_free_atom": 1.0}, "methods_agree_on": {"the_sign_from_its_crystal": true, "the_sign_from_the_free_atom": true}, "by_charge": {"+1": {"mean_from_its_crystal_eV": {"r²SCAN": -2.17, "r²SCAN+rVV10": -2.47, "PBEsol": -1.94}, "mean_from_the_free_atom_eV": {"r²SCAN": -2.84, "r²SCAN+rVV10": -3.24, "PBEsol": -2.72, "HSE06": -2.81, "DD-PBE0": -3.24}, "r²SCAN_lowest_sites": {"cell 1": {"from_its_crystal_eV": -2.0, "charge_correction_in_that_eV": 0.55, "film's_bonds_changed": "none", "neighbours_Å": "H 2.80, O 2.97, H 3.07, O 3.11, O 3.16, O 3.16, H 3.20, O 3.23, O 3.23, O 3.33, O 3.43", "guest's_Bader_charge_e": 0.91, "cell's_moment_μB": 0, "atoms_within_3.6_Å_of_the_guest_xyz": "H 0.11 1.76 2.17; O -1.59 -1.33 -2.13; H 2.81 0.11 1.22; O 2.60 0.26 -1.69; O -2.22 2.09 -0.82; O 0.96 -1.53 -2.59; H 1.78 0.44 2.63; O 0.15 3.09 -0.91; O 0.29 -1.87 2.61; H -1.63 1.44 2.42; O -3.29 -0.26 -0.47; C 2.53 -0.24 2.21; O 1.97 -2.70 0.79; C -0.79 2.08 2.70; Si 1.88 -1.98 2.26"}, "cell 2": {"from_its_crystal_eV": -2.38, "charge_correction_in_that_eV": 0.56, "film's_bonds_changed": "none", "neighbours_Å": "H 3.13, O 3.17, O 3.23, O 3.27, O 3.31, O 3.36, O 3.49, O 3.58, O 3.64", "guest's_Bader_charge_e": 0.93, "cell's_moment_μB": 0, "atoms_within_3.6_Å_of_the_guest_xyz": "H 0.73 2.85 1.06; O -0.15 -0.20 3.16; O -2.77 1.62 0.35; O 2.81 -1.41 0.86; O -0.76 -0.05 -3.22; O 1.52 1.07 -2.80; O -1.39 1.94 2.54; O 3.31 -0.17 -1.37"}, "cell 3": {"from_its_crystal_eV": -2.08, "charge_correction_in_that_eV": 0.56, "film's_bonds_changed": "none", "neighbours_Å": "H 3.07, O 3.12, O 3.19, H 3.19, H 3.19, H 3.25, O 3.27, O 3.33, O 3.58, O 3.60", "guest's_Bader_charge_e": 0.92, "cell's_moment_μB": 0, "atoms_within_3.6_Å_of_the_guest_xyz": "H -0.53 -1.95 2.30; O 2.95 -0.86 0.49; O -0.92 1.14 -2.83; H -1.83 -0.74 2.50; H -2.95 0.78 -0.92; H 0.04 -1.84 -2.67; O -1.41 2.84 0.82; O 1.66 -2.77 -0.79; C -1.54 -1.77 2.69; O 1.01 2.93 1.79; O 2.00 2.92 -0.62"}, "cell 4": {"from_its_crystal_eV": -2.2, "charge_correction_in_that_eV": 0.56, "film's_bonds_changed": "none", "neighbours_Å": "O 3.04, O 3.10, O 3.14, O 3.17, O 3.27, H 3.35, O 3.41, O 3.56", "guest's_Bader_charge_e": 0.92, "cell's_moment_μB": 0, "atoms_within_3.6_Å_of_the_guest_xyz": "O 1.72 1.81 1.73; O -0.14 -0.26 -3.08; O -1.69 -2.56 0.67; O -1.61 -2.00 -1.86; O -1.74 2.76 0.22; H -3.30 0.10 0.54; O 0.87 -3.17 0.88; H 3.24 -0.81 0.88; O 0.14 3.23 -1.49; H 2.92 0.28 -2.04"}}}}, "charges_with_no_value": {"0": "In r²SCAN an electron lies in the film, away from the guest, in most or all of the cells."}, "run_times": ["the guest's starting places, by geometry alone, 4 runs: 16 to 20 s each on 4 vCPUs (AMD EPYC, Intel Xeon).", "relaxations with a learned potential, and not DFT, 16 runs (145 atoms): 6 to 54 s each on one shared H100.", "relaxations at each charge, in r²SCAN at the searches' cutoff, in our DFT code, 4 runs (145 atoms): 272 to 632 s each on 8 vCPUs (AMD EPYC, Intel Xeon).", "single points in r²SCAN, then r²SCAN+rVV10, then PBEsol, with the search for lower states, in our DFT code, 8 runs (144 to 145 atoms): 49 to 160 s each on 8 vCPUs (AMD EPYC, AMD EPYC 9755, Intel Xeon).", "single points in HSE06, then DD-PBE0, with the search for lower states, in our DFT code, 4 runs (144 atoms): 18 to 22 s each on one H200.", "single points in HSE06, then DD-PBE0, with the search for lower states, in our DFT code, 3 runs (145 atoms): 134 to 153 s each on 16 vCPUs (AMD EPYC).", "relaxations of the film with the guest taken out, in r²SCAN at the searches' cutoff, in our DFT code, 4 runs (144 atoms): 190 to 438 s each on 4 vCPUs (Intel Xeon).", "single points in HSE06, then DD-PBE0, with the search for lower states, in our DFT code (145 atoms): 20 s on one H100.", "the free atom in r²SCAN, in our DFT code (1 atoms): 30 s on 8 vCPUs (AMD EPYC).", "the free atom in r²SCAN+rVV10, in our DFT code (1 atoms): 37 s on 8 vCPUs (AMD EPYC).", "the free atom in PBEsol, in our DFT code (1 atoms): 22 s on 8 vCPUs (AMD EPYC).", "the free atom in HSE06, in our DFT code (1 atoms): 32 s on 8 vCPUs (AMD EPYC).", "the free atom in DD-PBE0, in our DFT code (1 atoms): 54 s on 8 vCPUs (AMD EPYC).", "the guest's own crystal, relaxed in r²SCAN, in our DFT code (1 atoms): 26 s on 8 vCPUs (AMD EPYC).", "the guest's own crystal, relaxed in r²SCAN+rVV10, in our DFT code (1 atoms): 19 s on 8 vCPUs (AMD EPYC).", "the guest's own crystal, relaxed in PBEsol, in our DFT code (1 atoms): 12 s on 8 vCPUs (AMD EPYC)."]}